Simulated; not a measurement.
{"formula": "ErAg2In", "space_group": "Fm-3m", "property": "optical response and colour of a metal", "method": {"name": "r²SCAN", "program": "our DFT code", "known_error": "In our tests on 21 metals, its reflectance near 633 nm missed the measured one by 4 percentage points in the median, but by 19 to 28 in copper, TiN and AuAl₂, and in an earlier test by 38 in VN."}, "notes": ["The spectrum is that of independent particles, without local fields or spin–orbit coupling. The free electrons' damping isn't calculated, but taken as 0.1 eV. The transitions between bands are smeared by 0.1 eV, and their lifetimes, which would smooth peaks and dips, are left out.", "A reflectance is a flat surface's at normal incidence, and the colour is that of its mirror reflection in daylight. They and ε are means over polarisations. The film is free-standing and has that mean ε, and the sunlight is AM1.5G. The sphere is far smaller than the wavelength, and a value for a range is a mean over photon energy.", "r²SCAN puts the filled d bands of Ag too high, so any transitions from them begin too low, in a true metal by some tenths of an eV. The 4f electrons of Er are held in the core, so every transition from or to them is missing.", "The lowest plasmon is taken as the first energy at which ε₁ rises through zero with an ε₂ under 2, or under 5 if that zero is sharp. The strongest peak of energy loss can lie far higher. Over 8 eV ε₁ often grazes zero, so the plasmon can be many eV wide, and another zero could have counted. Its energy hasn't been tested against measurement.", "The remaining notes are on the crystal's structure and ground state.", "Er is calculated as trivalent, with its 4f electrons held in the core, so their moment and levels are left out. Its PAW file is pslibrary's, regenerated with an added f projector that was set by agreement with VASP."], "values": {"unscreened_plasma_energy_of_free_electrons_eV": 5.04, "lowest_plasmon_eV": 11.95, "interband_onset_eV": null, "reflectance_percent": {"450 nm": 52, "550 nm": 62, "633 nm": 56, "650 nm": 56}, "permittivity_at_633_nm": {"ε1": -0.18, "ε2": 23}, "interband_ε2": {"0.5 eV": 17, "0.75 eV": 12, "1 eV": 21, "1.25 eV": 24, "1.5 eV": 21, "2 eV": 23, "3 eV": 11, "5 eV": 6.9}, "plasmonic_quality_−ε1/ε2_at_633_nm": 0.01, "colour_CIELAB": {"L*": 81, "a*": -3, "b*": 8, "C*": 9}, "sunlight_absorbed_by_an_opaque_piece_percent": 42, "daylight_through_a_10_nm_film_percent": 23, "absorption_of_a_small_sphere_in_water_um2_per_um3": {"400 to 700 nm": 18, "700 to 1350 nm": 6.0}, "mean_interband_ε2_from_800_to_2500_nm": 19}, "structure": {"cell": {"a": 6.894}, "sites": [["Er", "4a", 0, 0, 0], ["Ag", "8c", 0.25, 0.25, 0.25], ["In", "4b", 0.5, 0.5, 0.5]], "relaxed_in": "r²SCAN", "starting_structure": "a measured one from the Crystallography Open Database"}, "ground_state": {"method": "r²SCAN", "program": "our DFT code", "energy_above_hull_meV_per_atom": 0, "magnetic_order_without_4f_moments": "none"}, "notes_on_the_results": {"notes": ["The mean ε₁ first rises through zero at 0.95 eV, but with an ε₂ of 21 that is too damped to count as a plasmon. The lowest zero that is sharp, or has little loss, is the plasmon at 11.95 eV.", "Up to 8 eV, the mean ε₂ of the transitions between bands has a local peak of 25 at 1.2 eV. It is already over 1 at 0.3 eV, the lowest energy that is looked at, so no onset is given. A clear window, in which it stays under 1 just above the plasmon, is looked for only where the plasmon lies under 5 eV.", "Between 0.5 and 5 eV, a small sphere of it in water absorbs with its most prominent peak at 4.08 eV, where its cross-section for each volume is 54 μm² per μm³ and ε is −2.0 + 7.8i. By 5 eV that cross-section has risen further, to 76. The sphere's plasmon needs ε₁ near −3.5 and a small ε₂."]}, "run_times": {"this_property": ["Our DFT code, r²SCAN single point with independent-particle optics (4 atoms, 9×9×9 k-mesh, 30 empty bands): 90 s on 4 vCPUs (AMD EPYC)."]}}